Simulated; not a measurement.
{"formula": "La2MnInS5", "space_group": "Cmc2_1", "property": "band gap", "method": {"name": "HSE06, without phonons or spin–orbit coupling", "program": "dft", "known_error": "In our tests HSE06 left no gap in two magnets that are measured to have one of about 1 eV or more."}, "notes": ["The calculation keeps the crystal's symmetry, so it could miss a gap that needs orbitals or charges to order, or atoms to pair.", "The remaining notes are on the crystal's structure and ground state.", "A non-collinear magnetic order, of which none was calculated, may be lower.", "Without a U, r²SCAN can turn an insulating sulfide or selenide with moments into a metal, as r²SCAN did GaV₄S₈ in our tests, though most such metals had no gap in HSE06 either.", "r²SCAN can give a metal moments that are too large, or that the real one lacks, and can choose the wrong order."], "caution": "The crystal's structure or ground state is in some doubt; see the notes after the results.", "values": {"band_gap_eV": 0.0}, "structure": {"cell": {"a": 4.077, "b": 16.923, "c": 11.95}, "sites": [["La", "4a", 0, 0.1196, 0], ["La", "4a", 0, 0.1295, 0.4011], ["Mn", "4a", 0, 0.4973, 0.2131], ["In", "4a", 0, 0.196, 0.6955], ["S", "4a", 0, 0.0391, 0.6307], ["S", "4a", 0, 0.291, 0.0359], ["S", "4a", 0, 0.3018, 0.3547], ["S", "4a", 0, 0.3587, 0.6925], ["S", "4a", 0, 0.5002, 0.9106]], "relaxed_in": "r²SCAN", "starting_structure": "a calculated one from the Alexandria database"}, "ground_state": {"method": "r²SCAN", "program": "dft", "energy_above_hull_meV_per_atom": 101, "band_gap_eV": 0.0, "magnetic_order": "antiferromagnetic"}, "notes_on_the_results": {"notes": ["The bands touch, cross or nearly do, so any gap is under 0.05 eV.", "The band edges aren't followed once the gap has closed, so how far the bands overlap or have crossed is unknown.", "The remaining notes are on the crystal's structure and ground state.", "In its magnetic order, a distortion shifts atoms by up to 0.02 Å, which is averaged out in the structure that is given."]}, "run_times": {"this_property": ["HSE06 single point with band energies, 2 runs (36 atoms, 12 k-points, bands at 11 k-points, spin-polarised): 3.5 to 3.7 min each on 32 vCPUs (AMD EPYC).", "PBEsol+U single point, 2 runs (36 atoms, 4 k-points, spin-polarised): 17 to 20 s each on 4 vCPUs (AMD EPYC).", "PBEsol+U search for the lowest filling of the orbitals (36 atoms, 4 k-points, spin-polarised, light settings): 29 s on 4 vCPUs (AMD EPYC).", "Together these used 3.9 vCPU-hours."]}}